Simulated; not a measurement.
{"formula": "Ca2Mg4Zn3", "space_group": "C2/m", "property": "relaxed structure and formation energy", "method": {"name": "r²SCAN", "program": "dft", "known_error": "On alloys and other crystals with few anions or none in our tests, it missed measured formation enthalpies by 0.05 eV per atom and volumes by 1.5% on average. Its competing phases and elements may have used any of our builds. Put on one zero, their energies agreed within 0.13 meV per atom in nine of ten, but about one magnetic run in fifty ended in another state."}, "notes": ["The hull is built from a list of measured and predicted phases of these elements, in the same method. Most of those were relaxed by a learned potential and then loosely by DFT, which in a few left the potential's cell as it was.", "The states at the Fermi level are averaged over about 0.1 eV.", "A label such as Mg1 counts that element's sites, in the structure's order.", "The formation energy is relative to fcc Ca, hcp Mg and hcp Zn.", "Our list of phases has no other structure of this formula, so none was compared."], "structure": {"cell": {"a": 14.244, "b": 4.908, "c": 6.803, "beta": 119.43}, "sites": [["Ca", "4i", 0.3401, 0, 0.7125], ["Mg", "4i", 0.178, 0, 0.9513], ["Mg", "4i", 0.4166, 0, 0.2798], ["Zn", "2a", 0, 0, 0], ["Zn", "4i", 0.0661, 0, 0.4233]], "relaxed_in": "r²SCAN", "before_relaxation": {"source": "a calculated one from the Alexandria database", "space_group": "C2/m", "cell": {"a": 14.501, "b": 4.934, "c": 6.595, "beta": 117.02}, "sites": [["Ca", "4i", 0.3385, 0, 0.6985], ["Mg", "4i", 0.1847, 0, 0.9684], ["Mg", "4i", 0.4229, 0, 0.2695], ["Zn", "2a", 0, 0, 0], ["Zn", "4i", 0.0759, 0, 0.4463]]}}, "values": {"formation_energy_eV_per_atom": -0.087, "energy_above_hull_meV_per_atom": 101, "cohesive_energy_eV_per_atom": 1.8, "band_gap_eV": 0.0, "states_at_fermi_level_per_eV_per_atom": 0.38, "unenhanced_sommerfeld_coefficient_mJ_per_K2_per_mol_of_atoms": 0.89, "density_g_per_cm3": 2.99, "volume_Å3_per_atom": 23.01, "magnetic_order": "none", "dimensions_of_bonding": 3, "is_polar": false, "nearest_neighbours_Å": {"Zn–Zn": 2.55, "Mg–Zn": 2.71, "Mg–Mg": 2.76, "Ca–Zn": 3.14}, "neighbours": {"Ca": "5 Zn (2 at 3.14, 2 at 3.26 and 1 at 3.40 Å), 6 Mg at 3.41 to 3.61 Å and 2 Ca at 3.70 Å", "Mg1": "3 Zn (1 at 2.71, 1 at 3.13 and 1 at 3.14 Å), 5 Mg (2 at 2.87, 1 at 3.01 and 2 at 3.05 Å) and 3 Ca (1 at 3.41 and 2 at 3.45 Å)", "Mg2": "4 Mg (1 at 2.76, 2 at 2.87 and 1 at 3.01 Å), 4 Zn (2 at 3.08 and 2 at 3.11 Å) and 3 Ca (1 at 3.44, 1 at 3.46 and 1 at 3.61 Å)", "Zn1": "2 Zn at 2.55 Å, 2 Mg at 2.71 Å and 4 Ca at 3.26 Å", "Zn2": "2 Zn at 2.55 and 2.56 Å (121° apart), 6 Mg at 3.08 to 3.14 Å and 3 Ca (2 at 3.14 and 1 at 3.40 Å)"}, "lowest_mixture_of_other_formulas": [{"formula": "CaMg2Zn", "space_group": "Cmcm", "share_of_atoms": 0.778, "formation_energy_eV_per_atom": -0.175, "structure_is_from": "OQMD"}, {"formula": "CaMgZn5", "space_group": "Pnma", "share_of_atoms": 0.194, "formation_energy_eV_per_atom": -0.263, "structure_is_from": "Alexandria"}, {"formula": "Mg", "share_of_atoms": 0.028}], "energy_above_that_mixture_meV_per_atom": 101}, "notes_on_the_results": {"notes": ["DFT reaches this structure both by itself and after a learned potential has taken the relaxation's first steps. No distortion of lower symmetry was looked for, except any that an order of spins or orbitals brings, so the crystal may be unstable against one.", "No lower state came from starting with parallel spins."]}, "run_times": {"relaxation_and_ground_state": ["The learned potential PET-MAD, first guess at the structure, which DFT may not use (9 atoms): 15 s on 4 vCPUs (AMD EPYC).", "r²SCAN single point, 5 runs (9 atoms): from 13 s (147 k-points, light settings) to 59 s (147 k-points, spin-polarised, light settings) on 4 vCPUs (Intel Xeon), summing to 2.5 min.", "r²SCAN single point (9 atoms, 400 k-points): 11 s on 16 vCPUs (Intel Xeon).", "r²SCAN relaxation, 4 runs (9 atoms): from 3 s (80 k-points, 4 steps) to 17 s (400 k-points, 4 steps) on 16 vCPUs, summing to 41 s.", "r²SCAN single point with band energies (9 atoms, 240 k-points, bands at 296 k-points): 20 s on 16 vCPUs (Intel Xeon).", "Together these used 30 vCPU-minutes."]}}